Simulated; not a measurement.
{"formula": "CsCrP2O7", "space_group": "P2_1/c", "property": "effective masses", "method": {"name": "r²SCAN+U without spin–orbit coupling or phonons, as the bare bands' conductivity masses, averaged over each edge's carriers at 300 K", "program": "The DFT code and BoltzTraP2 26.3.1"}, "notes": ["A carrier's mass is the harmonic mean over directions.", "The distance to the next band is the least at one k-point, among the states within 0.1 eV of the edge.", "The moments are held in their order, which a real crystal may have lost at 300 K. Another order, even of nearly the same energy, can halve or double a heavy mass.", "Values are capped at 50 mₑ. A heavier mass is only rough, and the interpolation's noise can make it far too light.", "These masses can depend strongly on the U, and with the same U two codes differed by a quarter in one of our tests. Real carriers in such a crystal may hop as small polarons, which are left out.", "Coordinates of k are in the reciprocal axes of the conventional cell.", "The remaining notes are on the crystal's structure and ground state.", "In our tests on oxides, the gap in r²SCAN with a U missed measured ones by 0.5 eV on average, and was about as often too wide as too narrow.", "r²SCAN+U can choose the wrong magnetic order, or give one to a crystal that really has none."], "caution": "Some of these results are doubtful; see the notes after them.", "values": {"electron_mass_mₑ": 3.6, "electron_masses_by_direction_mₑ": {"along b": 1.9, "along a": 3.6, "normal to the ab plane": "over 50"}, "electron_density_of_states_mass_mₑ": 5.8, "effective_density_of_conduction_states_at_300_K_per_cm3": 3.5e+20, "conduction_bottom_at": "near k = (0, 0, 0.33)", "distance_to_the_next_conduction_band_of_its_spin_eV": 0.0, "hole_mass_mₑ": 7.6, "hole_masses_by_direction_mₑ": {"along b": 4.8, "along a": 8.4, "normal to the ab plane": 14}, "hole_density_of_states_mass_mₑ": 13, "effective_density_of_valence_states_at_300_K_per_cm3": 1.2e+21, "valence_top_at": "zone-boundary point k = (0.5, 0.5, −0.5)", "distance_to_the_next_valence_band_of_its_spin_eV": 0.0}, "structure": {"cell": {"a": 7.689, "b": 9.898, "c": 8.348, "beta": 104.98}, "sites": [["Cs", "4e", 0.197, 0.2049, 0.04], ["Cr", "4e", 0.2407, 0.6016, 0.2592], ["P", "4e", 0.1292, 0.5947, 0.8335], ["P", "4e", 0.4232, 0.6264, 0.6827], ["O", "4e", 0.0173, 0.0031, 0.7673], ["O", "4e", 0.0935, 0.738, 0.7652], ["O", "4e", 0.1548, 0.5846, 0.0172], ["O", "4e", 0.3151, 0.5459, 0.7964], ["O", "4e", 0.318, 0.6022, 0.5059], ["O", "4e", 0.3889, 0.0668, 0.7698], ["O", "4e", 0.434, 0.7255, 0.2361]], "relaxed_in": "r²SCAN+U (U = 1 eV on Cr)", "starting_structure": "a calculated one from the Materials Project"}, "ground_state": {"method": "r²SCAN+U", "program": "dft", "energy_above_hull_meV_per_atom": 0, "magnetic_order": "antiferromagnetic"}, "notes_on_the_results": {"notes": ["Electrons, whose edge lies at a point near k = (0, 0, 0.33): 1.88 mₑ along b, 3.60 along a and 55 normal to the ab plane, with a harmonic mean of 3.62. Their density-of-states mass, with all bands and valleys, is 5.76 mₑ. At the edge's own wavevector, the next band of its spin lies 0.13 eV higher. Among the states within 0.1 eV of the edge, that vertical distance falls to zero.", "The valence band comes within 0.02 eV of its top at a point near k = (0, 0, 0.33) too.", "Two bands of one spin meet at the valence top, to within 5 meV.", "HSE06 puts the conduction bottom at zone-boundary point k = (0, 0, 0.5), so the electrons' masses may differ from these.", "HSE06 puts the valence top at zone-boundary point k = (0, 0, 0.5), so the holes' masses may differ from these."], "on_the_method": {"known_error": "We have no test on magnets or on bands as narrow as its electrons' and holes', whose masses depend strongly on the functional and the U, and whose real carriers often hop as small polarons."}}, "run_times": {"this_property": ["r²SCAN+U single point with band energies, 6 runs (44 atoms, 72 k-points, spin-polarised): from 70 s (bands at 1 k-point) to 11 min (bands at 320 k-points) on 16 vCPUs, summing to 37 min.", "BoltzTraP2, band interpolation and Boltzmann transport (44 atoms, 20 bands, 472 irreducible k-points): 7 s on 4 vCPUs (AMD EPYC).", "Together these used 9.8 vCPU-hours."]}}